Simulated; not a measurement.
{"formula": "Y2RuAl3", "space_group": "P6_3/mmc", "property": "orbital make-up of the electronic states", "method": {"name": "r²SCAN, with Löwdin's projections of the states", "program": "our DFT code", "known_error": "In our tests on 61 crystals, our DFT code and VASP agreed within 0.05 eV on a centre and 1 point on a share nine times in ten, but another choice of orbitals often changes a share by 10 to 60% of itself, and typically moves a centre by 0.1 eV, or by 0.3 for an early metal's d and 0.7 for a metal's p."}, "notes": ["Our DFT code projects the states on free atoms' orbitals, made orthogonal by Löwdin's method, and our own script averages over energy, so counts and shares are approximate.", "A shell's centre is the mean energy of the middle 80% of its filled states, over all its element's atoms, and its marks are the means around their 10% and 90% points. Its count includes its share of the bonds, so a formally empty shell has one too.", "Energies are from the Fermi level, and states are counted down to −12 eV, or −17 for Y 4d and Al 3p. A shell may have gaps between its marks, so its centre is a mean and needn't be a level. Weight in a distant band can pull a mark far out, and the centre too.", "Densities of states are of both spins, and are converged to about 5%, except beside narrow peaks and in dips. Those at the Fermi level are averaged over about 0.1 eV, so beside a steep edge they take in its tail.", "The rest of the states lies in shells that aren't named, such as most elements' outer s, or in no orbital, as between the atoms. Most metals' empty p shells aren't projected on, so their neighbours' counts and shares take in part of that weight.", "The d shell of Y is wide enough to take in part of the neighbours' states, so its weight in the filled states and at the Fermi level can be too high."], "values": {"filled_shells": {"Y 4d": {"electrons_per_atom": 2.1, "centre_eV": -2.07, "lower_mark_eV": -5.3, "upper_mark_eV": -0.3}, "Ru 4d": {"electrons_per_atom": 7.5, "centre_eV": -1.98, "lower_mark_eV": -3.6, "upper_mark_eV": -0.8}, "Al 3p": {"electrons_per_atom": 2.3, "centre_eV": -2.82, "lower_mark_eV": -6.4, "upper_mark_eV": -0.6}}, "states_at_the_fermi_level_per_eV_per_atom": 0.46, "mean_states_per_eV_per_atom_in_ranges_from_the_fermi_level": {"−1.5 to 0 eV": 0.66, "−0.3 to 0 eV": 0.55, "0 to 0.3 eV": 0.35, "0 to 1.5 eV": 0.64}, "shares_at_the_fermi_level_percent": {"Y 4d": 41, "Al 3p": 29, "Ru 4d": 19, "the rest": 10}, "states_at_the_fermi_level_per_eV_per_atom_of_its_element": {"Y 4d": 0.57, "Ru 4d": 0.53, "Al 3p": 0.27}}, "structure": {"cell": {"a": 5.502, "c": 8.778}, "sites": [["Y", "4f", "1/3", "2/3", 0.0541], ["Ru", "2a", 0, 0, 0], ["Al", "6h", 0.8384, 0.6768, 0.25]], "relaxed_in": "r²SCAN", "starting_structure": "a calculated one from the Alexandria database"}, "ground_state": {"method": "r²SCAN", "program": "our DFT code", "energy_above_hull_meV_per_atom": 0, "magnetic_order": "none"}, "notes_on_the_results": {"notes": ["Within 1.5 eV of the Fermi level the density of states, per eV and atom and averaged over about 0.1 eV, is highest (1.16) at +0.85 eV. It stays above half of that from +0.63 to +1.23 eV. Within 1.5 eV of the Fermi level it is lowest (0.34) at +0.15 eV."]}, "run_times": {"this_property": ["Our DFT code, r²SCAN single point with density of states (12 atoms, 256 k-points, 1,568-point k-mesh for the density of states): 19 s on 16 vCPUs (AMD EPYC)."]}}